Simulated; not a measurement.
{"formula": "MnSiF6", "space_group": "R-3", "property": "effective masses", "method": {"name": "r²SCAN+U without spin–orbit coupling or phonons, as the bare bands' conductivity masses, averaged over each edge's carriers at 300 K", "program": "The DFT code and BoltzTraP2 26.3.1"}, "notes": ["A carrier's mass is the harmonic mean over directions.", "The distance to the next band is the least at one k-point, among the states within 0.1 eV of the edge.", "The moments are held in their order, which a real crystal may have lost at 300 K. Another order, even of nearly the same energy, can halve or double a heavy mass.", "Values are capped at 50 mₑ. A heavier mass is only rough, and the interpolation's noise can make it far too light.", "These masses can depend strongly on the U, and with the same U two codes differed by a quarter in one of our tests. Real carriers in such a crystal may hop as small polarons, which are left out.", "The remaining notes are on the crystal's structure and ground state.", "In our tests on five chlorides and bromides, the gap in r²SCAN with a U was up to 1.5 eV too narrow. We have tested no fluoride, whose gap may be several eV too narrow.", "r²SCAN+U can choose the wrong magnetic order, or give one to a crystal that really has none."], "caution": "Some of these results are doubtful; see the notes after them.", "structure": {"cell": {"a": 4.994, "c": 13.263}, "sites": [["Mn", "3a", 0, 0, 0], ["Si", "3b", 0, 0, 0.5], ["F", "18f", 0.0429, 0.4062, 0.2404]], "relaxed_in": "r²SCAN+U (U = 1.7 eV on Mn)", "starting_structure": "a calculated one, made by putting other elements into a structure from the Materials Project or the Crystallography Open Database and relaxing it with the learned potential PET-OMat"}, "values": {"electron_mass_mₑ": 0.6, "electron_masses_by_direction_mₑ": {"in the ab plane": 0.59, "along c": 0.61}, "electron_density_of_states_mass_mₑ": 0.59, "effective_density_of_conduction_states_at_300_K_per_cm3": 1.1e+19, "distance_to_the_next_conduction_band_of_its_spin_eV": 0.42, "hole_mass_mₑ": "over 50", "hole_masses_by_direction_mₑ": {"in the ab plane": "over 50", "along c": "over 50"}, "hole_density_of_states_mass_mₑ": "over 50", "distance_to_the_next_valence_band_of_its_spin_eV": 0.0}, "ground_state": {"method": "r²SCAN+U", "program": "dft", "energy_above_hull_meV_per_atom": 0, "magnetic_order": "antiferromagnetic", "kind_of_order_is_decided_in_this_method": false}, "notes_on_the_results": {"notes": ["Holes: 210 mₑ in the ab plane and 500 along c, with a harmonic mean of 260. Their density-of-states mass, with all bands and valleys, is 57 mₑ. Two bands of one spin meet at the edge.", "The magnetic cell is twice as large as the crystal's primitive cell. That folds the bands, so the next band can be the same one, brought from another wavevector.", "The remaining notes are on the crystal's structure and ground state.", "The magnetic order is undecided, since the lowest states are too close to rank with confidence.", "The gap depends on the order: in r²SCAN+U and on the same k-points, another state, with a net moment of 5.0 μB per formula unit, has a gap that is 0.37 eV narrower."], "on_the_method": {"known_error": "We have no test on magnets or on bands as narrow as its holes', whose masses depend strongly on the functional and the U, and whose real carriers often hop as small polarons."}}, "run_times": {"this_property": ["r²SCAN+U single point with band energies, 6 runs (16 atoms, 256 k-points, spin-polarised): from 7 s (bands at 1 k-point) to 39 s (bands at 320 k-points) on 16 vCPUs (AMD EPYC), summing to 96 s.", "BoltzTraP2, band interpolation and Boltzmann transport (16 atoms, 8 bands, 181 irreducible k-points): 6 s on 4 vCPUs (Intel Xeon).", "Together these used 26 vCPU-minutes."]}}